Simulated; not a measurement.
{"formula": "YMgZn11", "space_group": "C2/m", "property": "orbital make-up of the electronic states", "method": {"name": "r²SCAN, with Löwdin's projections of the states", "program": "our DFT code", "known_error": "In our tests on 61 crystals, our DFT code and VASP agreed within 0.05 eV on a centre and 1 point on a share nine times in ten, but another choice of orbitals often changes a share by 10 to 60% of itself, and typically moves a centre by 0.1 eV, or by 0.3 for an early metal's d and 0.7 for a metal's p."}, "notes": ["Our DFT code projects the states on free atoms' orbitals, made orthogonal by Löwdin's method, and our own script averages over energy, so counts and shares are approximate.", "A shell's centre is the mean energy of the middle 80% of its filled states, over all its element's atoms, and its marks are the means around their 10% and 90% points. Its count includes its share of the bonds, so a formally empty shell has one too.", "In our tests against measurement (in arXiv:1505.05245 and arXiv:2007.11150), r²SCAN put the d states of Zn and Cd 1.6 to 3.2 eV too high.", "Energies are from the Fermi level, and states are counted down to −17 eV. A shell may have gaps between its marks, so its centre is a mean and needn't be a level. Weight in a distant band can pull a mark far out, and the centre too.", "Densities of states are of both spins, and are converged to about 5%, except beside narrow peaks and in dips. Those at the Fermi level are averaged over about 0.1 eV, so beside a steep edge they take in its tail.", "The d shell of Y is wide enough to take in part of the neighbours' states, so its weight in the filled states and at the Fermi level can be too high."], "caution": "Some of these results are doubtful; see the notes after them.", "values": {"filled_shells": {"Y 4d": {"electrons_per_atom": 3.1, "centre_eV": -2.03, "lower_mark_eV": -6.5, "upper_mark_eV": -0.4}, "Zn 3d": {"electrons_per_atom": 10.0, "centre_eV": -7.74, "lower_mark_eV": -8.4, "upper_mark_eV": -7.2}}, "states_at_the_fermi_level_per_eV_per_atom": 0.19, "mean_states_per_eV_per_atom_in_ranges_from_the_fermi_level": {"−1.5 to 0 eV": 0.33, "−0.3 to 0 eV": 0.22, "0 to 0.3 eV": 0.19, "0 to 1.5 eV": 0.22}, "shares_at_the_fermi_level_percent": {"Y 4d": 24, "Zn 3d": 2, "the rest": 74}, "states_at_the_fermi_level_per_eV_per_atom_of_its_element": {"Y 4d": 0.58, "Zn 3d": 0.005}}, "structure": {"cell": {"a": 5.257, "b": 12.352, "c": 6.777, "beta": 112.39}, "sites": [["Y", "2a", 0, 0, 0], ["Mg", "2c", 0, 0, 0.5], ["Zn", "2d", 0, 0.5, 0.5], ["Zn", "4e", 0.25, 0.25, 0], ["Zn", "8j", 0.1014, 0.39, 0.214], ["Zn", "8j", 0.1856, 0.18, 0.3503]], "relaxed_in": "r²SCAN", "starting_structure": "a calculated one from the Alexandria database"}, "ground_state": {"method": "r²SCAN", "program": "our DFT code", "energy_above_hull_meV_per_atom": 60, "magnetic_order": "none"}, "notes_on_the_results": {"notes": ["Within 1.5 eV of the Fermi level the density of states, per eV and atom and averaged over about 0.1 eV, is highest (0.38) at −0.70 eV. Within 1.5 eV of the Fermi level it is lowest (0.18) at +0.10 eV.", "The rest of the states lies in shells that aren't named, such as most elements' outer s, or in no orbital, as between the atoms. At the Fermi level it is so large that the named shells are a poor description. Most metals' empty p shells aren't projected on, so their neighbours' counts and shares take in part of that weight."]}, "run_times": {"this_property": ["Our DFT code, r²SCAN single point with density of states (13 atoms, 384 k-points, 2,475-point k-mesh for the density of states): 66 s on 16 vCPUs (AMD EPYC)."]}}